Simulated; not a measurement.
{"formula": "Ag3BiF6", "space_group": "P2_1/c", "property": "relaxed structure and formation energy", "method": {"name": "r²SCAN", "program": "dft", "known_error": "On oxides and halides in our tests, it missed measured formation enthalpies by 0.07 eV per atom and volumes by 1% on average. Its competing phases and elements may have used any of our builds. Put on one zero, their energies agreed within 0.13 meV per atom in nine of ten, but about one magnetic run in fifty ended in another state."}, "notes": ["The values with spin–orbit coupling rest on a further run, with no atom moved. All the others leave it out. In our tests on four compounds of Pb, formation energies lay 0.12 eV per atom below measured enthalpies on average without the coupling, and 0.03 below with it.", "The hull is built from a list of measured and predicted phases of these elements, in the same method. Most of those were relaxed by a learned potential and then loosely by DFT, which in a few left the potential's cell as it was.", "In our tests the cohesive energies of 22 transition metals missed by 0.4 eV per atom on average, and a compound carries its elements' errors in proportion.", "Without spin–orbit coupling, which lowers free atoms of Tl, Pb, Bi and Po, the cohesive energy is too high.", "A label such as Ag1 counts that element's sites, in the structure's order.", "The formation energy is relative to fcc Ag, rhombohedral Bi and F₂ molecules.", "Our list of phases has no other structure of this formula, so none was compared.", "r²SCAN puts Cu's and Ag's filled d levels too high, so such a compound's gap is typically 1 to 2 eV too narrow, and can close.", "With spin–orbit coupling a gap in r²SCAN is usually too narrow, so it needn't be nearer the real one than the gap without."], "structure": {"cell": {"a": 5.985, "b": 6.284, "c": 9.808, "beta": 120.28}, "sites": [["Ag", "2a", 0, 0, 0], ["Ag", "4e", 0.1993, 0.076, 0.7382], ["Bi", "2d", 0.5, 0, 0.5], ["F", "4e", 0.1308, 0.1731, 0.4415], ["F", "4e", 0.2355, 0.7141, 0.4044], ["F", "4e", 0.4152, 0.0912, 0.2545]], "relaxed_in": "r²SCAN", "before_relaxation": {"source": "a calculated one from the Alexandria database", "space_group": "P2_1/c", "cell": {"a": 6.134, "b": 6.274, "c": 10.574, "beta": 122.36}, "sites": [["Ag", "2a", 0, 0, 0], ["Ag", "4e", 0.2106, 0.0638, 0.7363], ["Bi", "2d", 0.5, 0, 0.5], ["F", "4e", 0.1355, 0.1791, 0.4431], ["F", "4e", 0.2335, 0.7106, 0.4037], ["F", "4e", 0.4129, 0.0916, 0.2679]]}}, "values": {"formation_energy_eV_per_atom": -1.69, "energy_above_hull_meV_per_atom": 55, "cohesive_energy_eV_per_atom": 3.31, "band_gap_eV": 2.63, "gap_is_direct": false, "least_direct_gap_eV": 2.91, "density_g_per_cm3": 6.74, "volume_Å3_per_atom": 15.93, "magnetic_order": "none", "formation_energy_with_spin_orbit_eV_per_atom": -1.629, "band_gap_with_spin_orbit_eV": 2.49, "least_direct_gap_with_spin_orbit_eV": 2.81, "dimensions_of_bonding": 3, "is_polar": false, "nearest_neighbours_Å": {"Bi–F": 2.26, "Ag–F": 2.37}, "neighbours": {"Ag1": "6 F (2 at 2.37, 2 at 2.45 and 2 at 2.55 Å) [AgF₆ octahedron, angles 76 to 104°]", "Ag2": "7 F at 2.38 to 2.79 Å", "Bi": "6 F (4 at 2.26 and 2 at 2.27 Å) [BiF₆ octahedron, angles 84 to 96°]", "F1": "1 Bi at 2.26 Å and 4 Ag at 2.37 to 2.79 Å", "F2": "1 Bi at 2.26 Å and 3 Ag (1 at 2.38, 1 at 2.45 and 1 at 2.61 Å)", "F3": "1 Bi at 2.27 Å and 3 Ag (1 at 2.42, 1 at 2.50 and 1 at 2.55 Å)"}, "shortest_distances_of_other_pairs_Å": {"Ag–Ag": 3.34, "Ag–Bi": 3.5}, "lowest_mixture_of_other_formulas": [{"formula": "AgF", "space_group": "P6_3/mmc", "share_of_atoms": 0.55, "formation_energy_eV_per_atom": -1.159, "structure_is_from": "our own calculations"}, {"formula": "AgBi4F13", "space_group": "I-4", "share_of_atoms": 0.45, "formation_energy_eV_per_atom": -2.462, "structure_is_by_analogy": true}], "energy_above_that_mixture_meV_per_atom": 55}, "notes_on_the_results": {"notes": ["DFT reaches this structure both by itself and after a learned potential has taken the relaxation's first steps. No distortion of lower symmetry was looked for, except any that an order of spins or orbitals brings, so the crystal may be unstable against one.", "Through its 6 F, Ag1 shares faces with 2 Ag, edges with 2 Ag, and corners with 4 Ag (Ag–F–Ag 111 to 119°) and 6 Bi. Through its 7 F, Ag2 shares a face with 1 Ag, edges with 4 Ag and 3 Bi, and corners with 6 Ag and 1 Bi. Through its 6 F, Bi shares edges with 6 Ag, and corners with 8 Ag.", "The AgF in the mixture lies 20 meV per atom below a measured form, which is in space group Fm-3m (COD 9008598).", "No moments survive from a start with parallel spins.", "The band gap is indirect, from the zone-boundary point k = (0.5, 0.5, −0.5) to a point near k = (0.24, 0, 0.08). The least direct gap lies at Γ. Here k is in the reciprocal axes of the conventional cell."]}, "run_times": {"relaxation_and_ground_state": ["The learned potential PET-MAD, first guess at the structure, which DFT may not use (20 atoms): 14 s on 4 vCPUs (AMD EPYC).", "r²SCAN single point, 3 runs (20 atoms): from 10 s (24 k-points) to 26 s (24 k-points, spin-polarised) on 4 vCPUs (AMD EPYC), summing to 61 s.", "r²SCAN single point (20 atoms, 120 k-points): 9 s on 16 vCPUs (AMD EPYC).", "r²SCAN relaxation, 3 runs (20 atoms): from 4 s (24 k-points, 2 steps) to 12 s (36 k-points, 6 steps) on 16 vCPUs (AMD EPYC), summing to 27 s.", "r²SCAN single point with band energies, 2 runs (20 atoms, 36 k-points): 6 s (bands at 32 k-points) and 15 s (bands at 93 k-points) on 16 vCPUs (AMD EPYC).", "r²SCAN single point with band energies (20 atoms, 36 k-points, bands at 11 k-points): 18 s on 4 vCPUs (AMD EPYC).", "r²SCAN+SOC single point with band energies, 2 runs (20 atoms, 24 k-points): 18 s (bands at 14 k-points) and 18 s (with a search for the band edges over many further k-points) on 16 vCPUs (AMD EPYC).", "Together these used 31 vCPU-minutes."]}}